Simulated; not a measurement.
{"property": "XPS core-level shifts at a defect", "host": "rutile GeO₂", "formula": "GeO2", "space_group": "P4_2/mnm", "defect": "Ag on a site of Ge", "symbol": "Ag_Ge(+1)", "charge": 1, "series": ["Core-level shifts of the host's atoms around a guest on a site of Ge in rutile GeO₂"], "method": "Every value is calculated by DFT, and not measured, in the plane-wave PAW program VASP 6.6.1. The cell has 144 sites, on a lattice from r²SCAN in our DFT code, with one mean-value k-point, a cutoff of 410 eV, a finer grid for the density than usual and the PAW files Ag, Ge_d_GW and O. The start is the lowest state of this charge in an earlier search of many sites, shapes and spins, in r²SCAN and HSE06. Its relaxation is in the meta-GGA r²SCAN, as a closed shell. That state's bonds, charges and core levels are used to choose at most three atoms, within 5.5 Å of the defect. On that structure, r²SCAN, the screened hybrid HSE06 and the GGA PBEsol give each one's binding energy as the difference of two total energies (ΔSCF), without and with a whole core hole. Its electron leaves the cell, the valence electrons relax, and the atoms and the other core electrons are held. The hole has no spin, and there is no spin–orbit coupling. Such an energy holds a constant of the PAW file, so only its shift is given, from a reference in the same supercell. Our own code aligns each cell with the perfect one by its far atoms' core levels, and takes out the potential of a charged defect's images, as Kumagai and Oba's point charges (Phys. Rev. B 89, 195205) in the crystal's calculated static permittivity. Bader charges are from critic2, with the smooth valence density summed in the whole density's basins, so they can differ from all-electron ones. The warm-ups start from neutral atoms' density, which in a charged cell draws a harmless warning from VASP's mixer (BRMIX).", "definitions": "A positive shift is to a higher binding energy. It's that between two peaks of one sample, with one Fermi level, in the limit of few defects. A defect that moves the Fermi level also moves all the peaks together, which isn't counted. A charged defect's own potential is counted, with no screening by free carriers or by a nearby defect of the other sign. The initial-state part is from the Kohn–Sham core level in the ground state, and the screening part is the rest, which is negative where the electrons screen the hole better than at the reference. The final state is the one that an SCF with a closed shell reached, and there are no satellites, widths or intensities. Few atoms lie beside a dilute defect, so a shift doesn't show that its peak could be seen. A small v is a vacancy.", "lab_check": "This method missed its lab check, whose mark was a mean miss of 25%. On 36 shifts of a host's atom with one or two known bonds changed, r²SCAN's mean miss was 0.63 eV, or 56% of the measured shifts' mean size (59% in HSE06 and 52% in PBEsol). Of the 34 that were measured at 0.3 eV or more, it gave 33 the right sign and 1 almost no shift, but it gave the smaller shift of Si–H in silicon the wrong sign. All are lines of O, C, Si, Ge or As, so no metal's line was checked, and none was measured at a lone defect in a bulk crystal. They are of the same bond at a surface, at an interface or in a film, where its strain, screening and charge differ. Our shift was too large in 13 of the 14 where our defect was charged (mostly O–H), and too small in 15 of the 22 where it was neutral. On 6 shifts between two forms of a guest, mostly in heavily doped or implanted samples, r²SCAN's mean miss was 2.55 eV (89%), with every sign right. Most of that miss is from two shifts in SiO₂ between forms of opposite charge, which it made about 2.5 times too large.", "known_error": "In our tests in r²SCAN, a cell about twice as large moved 35 shifts at 16 charged defects by a mean 0.02 eV (1.5% of their mean size) and at most 0.08, and 12 shifts at 6 neutral ones by a mean 0.04 eV (6%) and at most 0.15, at a deep defect in silicon. A cutoff of 600 eV with harder PAW files for the light elements moved 20 shifts by a mean 0.01 eV (0.7%). Like atoms' core levels in the perfect cells differ by up to 0.04 eV, and mostly by under 0.01, so a shift of under 0.1 eV means little. Searching 47 defects again, with three times the random moves, found a state that was over 0.1 eV lower at 5 of their 154 stable charges (3%), all in oxides.", "notes": ["Ag's own line isn't given, as this defect is the reference for Ag's other forms in this crystal."], "lines": [{"line": "O 1s", "atom": "O4", "which": "the O whose bonds the defect changes most, or one of several such, which is on or near a site of its own, 2.0 Å from the nearest part of the defect", "neighbours_in_r²SCAN": "2 Ge at 1.87 to 1.92 Å and 1 Ag at 1.97 Å", "Bader_charge_in_r²SCAN_e": -1.06, "against": "the line of O in the perfect crystal", "no_value": {"r²SCAN": "With the core hole, the electrons didn't pass our tests of convergence."}}, {"line": "Ge 2p", "atom": "Ge17", "which": "of the Ge at and around the defect, the one with the largest initial-state shift, which is on or near a site of its own, 3.5 Å from the nearest part of the defect", "neighbours_in_r²SCAN": "6 O at 1.86 to 1.90 Å", "Bader_charge_in_r²SCAN_e": 2.59, "against": "the line of Ge in the perfect crystal", "note": "With the hole the lowest empty level lies only 0.20 eV in PBEsol above the highest filled one, at this k-point. So some charge may have fallen towards that hole, or another final state may lie close by, and this shift is less sure.", "shift_eV": {"r²SCAN": 0.23, "HSE06": 0.25, "PBEsol": 0.21}, "agreement_between_methods": "The three methods agree on the sign. They span 0.04 eV, or 17% of their mean size.", "parts_in_r²SCAN_eV": {"initial_state": 0.28, "screening": -0.05}, "alignment_and_images_included_in_r²SCAN_eV": 0.29, "reference_sites_in_r²SCAN": [{"neighbours": "6 O at 1.88 to 1.91 Å", "Bader_charge_e": 2.58}], "shift_in_r²SCAN_in_a_cell_of_360_sites_eV": 0.22}], "structure_in_r²SCAN": {"shape": "One Ag lies on a 6-fold site of Ge, with 6 O at 1.96 to 1.97 Å.", "largest_force_eV_per_Å": 0.02, "triplet_above_the_closed_shell_at_this_structure_and_k_point_eV": 0.94, "nearest_and_most_shifted_atoms": {"columns": "atom, x, y and z (Å from the defect's middle), Bader charge (e), and initial-state shift (eV; Ge 2p and O 1s) from its own site in the perfect crystal, or for one of the defect's own atoms from its reference", "rows": ["Ag1 0.000 0.000 0.000 +1.58 –", "O2 1.387 1.386 0.000 -1.07 +0.99", "O3 -1.386 -1.386 0.000 -1.07 +0.99", "O4 0.878 -0.877 1.532 -1.06 +0.97", "O5 -0.877 0.878 -1.532 -1.06 +0.97", "O6 -0.878 0.877 1.532 -1.06 +0.97", "O7 0.878 -0.877 -1.532 -1.06 +0.97", "Ge8 0.000 0.000 2.933 +2.60 +0.25", "Ge9 0.000 0.000 -2.933 +2.60 +0.25", "O10 3.044 -1.338 0.000 -1.29 +0.31", "O11 1.339 -3.044 0.000 -1.29 +0.31", "O12 -1.339 3.044 0.000 -1.29 +0.31", "O13 -3.044 1.339 0.000 -1.29 +0.31", "O14 1.352 1.352 2.886 -1.29 +0.23", "O15 -1.352 -1.352 -2.886 -1.29 +0.23", "O16 -1.352 -1.352 2.887 -1.29 +0.23", "Ge17 -2.222 -2.222 -1.467 +2.59 +0.28", "O18 -3.054 -3.054 0.000 -1.26 +0.39", "O19 3.054 3.054 0.000 -1.26 +0.39"]}, "primitive_cell_Å": ["0.0000 0.0000 2.8701", "4.4116 0.0000 0.0000", "0.0000 4.4116 0.0000"], "supercell_matrix": [[3, 0, 2], [-3, 2, 0], [-3, 0, 2]], "nearest_image_Å": 12.3}, "run_times": ["r²SCAN relaxation in VASP, with core levels and a triplet's single point (144 atoms): 710 s on 16 vCPUs (Intel Xeon).", "r²SCAN relaxation of the perfect cell in VASP, with core levels (144 atoms): 446 s on 16 vCPUs (AMD EPYC).", "r²SCAN single point in VASP, and its Bader charges in critic2, 2 runs (144 atoms): 346 to 471 s each on 16 vCPUs (AMD EPYC).", "r²SCAN single points without a core hole and with each, in VASP, from a semilocal warm-up, 3 runs (144 atoms): 334 to 2,446 s each on 16 vCPUs (AMD EPYC, Intel Xeon).", "HSE06 single point without a core hole, in VASP, from a semilocal warm-up, 2 runs (144 atoms): 1,218 to 1,291 s each on 16 vCPUs (AMD EPYC).", "HSE06 single point with a core hole, in VASP, from a semilocal warm-up, 2 runs (144 atoms): 765 to 1,385 s each on 16 vCPUs (Intel Xeon).", "PBEsol single points without a core hole and with each, in VASP, from a semilocal warm-up, 2 runs (144 atoms): 226 to 867 s each on 16 vCPUs (AMD EPYC).", "PBEsol single point without a core hole, in VASP, from a semilocal warm-up (144 atoms): 263 s on 16 vCPUs (AMD EPYC).", "r²SCAN relaxation in VASP, with core levels and a triplet's single point (360 atoms): 6,056 s on 32 vCPUs (AMD EPYC).", "r²SCAN relaxation of the perfect cell in VASP, with core levels (360 atoms): 1,534 s on 32 vCPUs (Intel Xeon).", "r²SCAN single points without a core hole and with each, in VASP, from a semilocal warm-up, 2 runs (360 atoms): 1,921 to 2,559 s each on 32 vCPUs (AMD EPYC, Intel Xeon)."]}